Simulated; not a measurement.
{"formula": "Ca2GdO3", "space_group": "P-3m1", "property": "Mössbauer parameters", "of": {"nucleus": "155Gd"}, "method": {"name": "r²SCAN", "program": "dft", "known_error": "In our tests its isomer shifts missed 17 measured ones by 0.02 mm/s on average, of a range of 0.7."}, "notes": ["The parameters are for atoms at rest. Velocities are for the γ ray of 86.5 keV. The coupling is eQVzz, for the ground level's tabulated quadrupole moment Q of +1270 mb (Stone, IAEA, INDC(NDS)-0833, 2021).", "The isomer shift is against a source in SmPd₃, from the density at the nucleus by a straight line that is fitted to the measured shifts of 17 sites. Thirteen of those sites are in closely related silicides, and none is in an oxide. In our tests on three metals, Vzz was 0.4 to 1.6 times the measured one.", "Spin–orbit coupling is left out, which can move the gradients at and beside Gd. In our tests it moved some heavy elements' by next to nothing, and Bi's in Bi₂Se₃ by over half.", "The gradients are those of the magnetic state, whose order, uneven filling of the orbitals or slight distortion can give a site a gradient or an asymmetry that the structure's symmetry forbids.", "The remaining notes are on the crystal's structure and ground state.", "Without a U, r²SCAN can turn an insulating oxide or halide with moments into a metal.", "r²SCAN can choose the wrong magnetic order in a metal."], "caution": "The crystal's structure or ground state is in some doubt; see the notes after the results.", "structure": {"cell": {"a": 3.387, "c": 8.444}, "sites": [["Ca", "2d", "1/3", "2/3", 0.3371], ["Gd", "1a", 0, 0, 0], ["O", "1b", 0, 0, 0.5], ["O", "2d", "1/3", "2/3", 0.8279]], "relaxed_in": "r²SCAN", "starting_structure": "a calculated one from the Open Quantum Materials Database"}, "values": {"sites": {"Gd": {"isomer_shift_mm_per_s": 0.67, "quadrupole_coupling_mm_per_s": -1.56, "Vzz_1e21_V_per_m2": -3.55, "asymmetry": 0.18, "Vzz_axis": "along c"}}}, "ground_state": {"method": "r²SCAN", "program": "dft", "energy_above_hull_meV_per_atom": 73, "magnetic_order": "antiferromagnetic"}, "notes_on_the_results": {"notes": ["No hyperfine field is given, since in our tests at Eu and Gd its contact part was 3 to 8 times the whole measured field.", "The remaining notes are on the crystal's structure and ground state.", "A non-collinear magnetic order, of which none was calculated, is likely to be lower.", "In its magnetic order, a distortion shifts atoms by up to 0.01 Å, which is averaged out in the structure that is given."]}, "run_times": {"this_property": ["r²SCAN single point with electric field gradients, 2 runs (24 atoms, spin-polarised): 46 s (294 k-points) and 67 s (560 k-points) on 16 vCPUs (AMD EPYC)."]}}